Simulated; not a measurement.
{"film": "amorphous In₂O₃", "defect": "one added H", "series": "Added H atoms in amorphous In₂O₃, from site to site", "method": "Plane-wave PAW DFT in our DFT code, at the one k-point (¼, ¼, ¼) and at the film's own fixed lattice. r²SCAN found the structures, with the middle of a smooth cutoff at 330 eV in the searches and then at 540 eV. HSE06, DD-PBE0 and HISS are single points at those structures, at 510 eV. DD-PBE0 has 1/ε∞ = 0.243 of exact exchange, by the film's calculated ε∞, and HISS is a double range-separated hybrid. An even number of electrons was relaxed without spin, and then tested for a lower magnetic state in r²SCAN, but in the hybrids only at saddles with a narrow gap. \"HSE06, relaxed\" is no single point, but has each structure converged again in HSE06. At each charge DFT relaxed starting structures about the site, and for a full shell that stayed there a learned potential proposed more. The lowest form at the site was taken, which needn't be the lowest in the cell. Where hops were searched, it then settled, step by step, into any lower minimum that it reaches with its electrons kept, either over less than 0.2 eV or, if that minimum is no hop away, by a way no higher than its lowest hop. Values are for the settled form unless they say otherwise. H was searched throughout one sphere, of radius 3.5 Å about an O, so its forms lie at different places. At +1 it's a hydroxyl. At −1 it was searched as H⁻ on metal, and separately as a hydroxyl beside two electrons that metals trap within 4.2 Å of the H, and a level takes the lower of those in each method unless it says otherwise. That second search mostly began by drawing two metals together as the O between them made way. It had no learned potential, hops or settling, so how fast its form arises is unknown, and charge 0 wasn't started from it. A formation energy has the Fermi level at the conduction edge, counts O from ½O₂ and H from ½H₂ at rest, and has Kumagai and Oba's correction for a charge's images. A level (q/q′) is the Fermi level at which those charges tie. Levels are counted from the same method's conduction edge in the perfect cell, with its atoms at rest, so a negative one is in the gap and a positive one in the band. That edge is at Γ, from a 2×2×2 mesh. Electrons that spread over more than a quarter of the atoms are the band's, and give no value. Atoms' shares and charges, lengths and harmonic wavenumbers are r²SCAN's. A free energy adds the ideal gas and three modes for each atom that comes or goes, and no other change in the film's vibrations or edges. To see whether the glass itself had relaxed, each full shell's form was undone, with any missing O put back in the best of up to 25 holes. A form one hop away wasn't, and may include such a gain. It's the end of one of the lowest few hops, and others may end lower. In, Ga and Zn count as bonded to O within 2.65, 2.35 and 2.5 Å, and to H within 2.45, 2.2 and 2.25. A bond to O is broken or made if it passes that by 0.15 Å on both sides. Coordinates are in Å from the O, the vacant site, the H or the middle of two H.", "film's_making": "The film is modelled by 7 cubic, periodic and stoichiometric cells of 180 atoms, with no surface and no hydrogen of their own. A learned potential cooled each from a melt, at 30 K/ps from 1,900 to 700 K, at no pressure. Most compositions were cooled more slowly, but those like this one then tend to crystallise. 5 more of this film's cells were dropped for beginning to crystallise. r²SCAN relaxed the cells to zero pressure, though a cube keeps a shear stress of about 1 GPa, and aged them: it put a vacancy (neutral, and +2) or a proton at each O, or a hydride beside each metal atom, relaxed, undid that and relaxed again, and kept any form that was over 0.04 eV lower with no O–O or metal–metal bond. A wider search can still find lower ones. A sputtered or ALD film isn't made so, and its structure may differ.", "known_errors": "At 34 sites r²SCAN's search was repeated with twice the effort and another seed. Of their 60 forms, 49 kept their energy within 0.05 eV. Seven came out lower, by up to 0.4 eV (about 30% of r²SCAN's gap), and four higher, by up to 0.75. Forms in five compositions were relaxed again in cells eight times as large, in r²SCAN at the lower cutoff and with no new search. Some bare vacancies then gave their electrons to the band, and fell by 0.4 to 1.5 eV (30% of r²SCAN's gap or more), so the small cell can hold forms that a film wouldn't. They were all three neutral ones whose filled level lay within 0.3 eV of the conduction edge, three of 13 from there to 0.7, and seven of nine at +1 within 0.6, but none of 13 deeper forms. With electrons kept at the defect, 39 levels moved by 0.05 eV (root mean square; 4% of that gap), and 81 formation energies by 0.06, but 20 others, in which more than five atoms move over 0.5 Å, by 0.18 (15%). At the same structures, 16 r²SCAN levels differed in VASP by 0.04 eV, and 40 formation energies by 0.07 (root mean squares; 3 and 5% of the gap). From each method's conduction edge, 29 levels lay on average 0.57 eV higher in r²SCAN than in the RPA with G₀W₀'s edge, and 0.40 higher in HSE06 (19 and 14% of G₀W₀'s gap). DD-PBE0's and HISS's differed from the RPA's by 2 and 5% of it (root mean squares), though their gaps are 17% wider. Those tests were made before the hydroxyl was searched at −1. With about twice the starts its energy stayed within 0.05 eV at 17 of 24 sites, fell at six, by up to 0.3 eV (about 25% of r²SCAN's gap), and rose at one, by 0.4. A site then also starts from the whole cell's other minima, which lowered about one in eight, by a median of 0.3 eV and up to 1.2. Others may be missed by as much. In cells eight times as large, 20 forms with two electrons trapped beside one H were relaxed again too. Five of the nine whose filled level lay over r²SCAN's conduction edge or within 0.3 eV of it gave them to the band, but none of 11 deeper ones. With their electrons kept, their levels moved by 0.05 eV (root mean square; 3% of r²SCAN's gap). With the hydroxyl, 13 r²SCAN levels differed in VASP by 0.02 eV (2% of the gap), and 11 lay on average 0.57 eV over the RPA's, HSE06's 0.36 over, DD-PBE0's 0.04 under and HISS's 0.06 over (19, 12, 1 and 2% of G₀W₀'s gap). The correction for images puts its whole charge at the H, which by a model of two point charges lowers its level by about 0.02 eV.", "lab_check": "We found no measured thermodynamic level or formation energy of this defect in an amorphous film, so those and their trends with composition are unchecked. r²SCAN and HSE06 make H a shallow donor in crystalline ZnO, In₂O₃ and β-Ga₂O₃, as H or muonium is observed to be, while DD-PBE0 and HISS put its (+1/−1) level 0.3 eV under β-Ga₂O₃'s conduction edge. In dense amorphous InGaZnO₄ each method makes the lowest H⁺ stabler than the lowest H⁻ up to the conduction edge, in all eight cells, and in HSE06 no neutral atom was stable at any of 58 sites, as measured carriers and muons imply. A hydroxyl beside two trapped electrons, which was searched after that check, is stabler than the cell's lowest H⁺ at the edge in one of them in DD-PBE0 and HISS, and in none in r²SCAN or HSE06. With no bar set, H⁻'s filled level there (at the 50 or so sites where it stood out from the valence band) was on average 27% shallower in HSE06 than a measured state that grows with H but may be OH's, and 3 to 6% deeper in HISS and DD-PBE0. Five of hydrogen's harmonic wavenumbers in crystalline ZnO and In₂O₃ were 5.3% from measured ones in r²SCAN (root mean square, with the stretches' anharmonicity taken out), which just misses our bar of 5%. HSE06's gap of amorphous InGaZnO₄ is 21% under measured ones, and DD-PBE0's and HISS's are 8 to 9% over.", "cell": {"atoms": "In72 O108", "side_Å": 13.55, "film's_density_g/cm³": 6.77}, "site": "cell 2, site 78, an O that was chosen at random, apart from its cell's others, but its defect then led to a lower form of the cell, in which it needn't be a typical one", "cell's_gap_eV": {"r²SCAN": 0.93, "HSE06": 1.88, "DD-PBE0": 2.5, "HISS": 2.81, "HSE06, relaxed": 1.96}, "calculated_static_permittivity_in_the_correction": 15.9, "charges": [{"charge": "+1", "starting_structures": "55, of which 16 went to another place or bonding", "hydrogen_is": "a hydroxyl", "hydrogen": [{"nearest_O_Å": 0.98, "next_O_Å": 1.86, "between_those_O_Å": 2.64, "nearest_O's_metals": "In at 2.22 Å (5 O), In at 2.30 Å (6 O), In at 2.38 Å (6 O)", "Bader_charge_e": 0.58}], "from_the_chosen_site_Å": 1.18, "film's_change": {"furthest_move": "O by 0.28 Å"}, "atoms_within_3.5_Å_xyz": "H 0.00 0.00 0.00; O -0.80 0.41 0.38; O 1.42 -0.98 0.71; In 0.16 -0.51 2.36; O -0.82 -1.83 -1.58; In -2.35 -0.73 -0.74; O 0.14 1.15 -2.38; In -1.04 2.31 -0.89; In 2.85 0.01 -0.50; In 0.94 -2.80 -0.52; O 1.95 -1.31 -1.91; O 0.73 3.05 -0.08; In 0.18 -0.85 -3.12; O -2.44 0.95 -1.97; In 1.28 2.59 1.86", "H's_wavenumbers_cm⁻¹": [3451, 954, 890], "formation_energy_eV": {"r²SCAN": -1.4, "HSE06": -1.32, "DD-PBE0": -1.04, "HISS": -1.0, "HSE06, relaxed": -1.28}, "of_which_the_images'_correction_in_r²SCAN_eV": 0.08, "to_add_for_a_free_energy_eV": {"for its H, against 0.05 bar of H₂": {"100 °C": 0.45}}}, {"charge": "0", "searched_without": "any start from the hydroxyl beside trapped electrons, which with one electron may be a form too, and the lowest", "starting_structures": "2, of which 2 gave electrons to the conduction band", "no_form": "r²SCAN found none here, and the hybrids weren't tried."}, {"charge": "−1", "searched_as": "H⁻ on metal", "starting_structures": "45, of which 17 gave electrons to the conduction band", "hydrogen_is": "H on metal", "hydrogen": [{"nearest_O_Å": 2.501, "its_metals": "In at 1.84 Å (4 O), In at 2.00 Å (5 O)", "Bader_charge_e": -0.44}], "from_the_chosen_site_Å": 2.72, "film's_change": {"furthest_move": "O by 0.49 Å"}, "atoms_within_3.5_Å_xyz": "H 0.00 0.00 0.00; In 1.36 -0.94 -0.83; In -1.84 0.53 0.59; O -0.66 0.40 2.38; O -2.00 0.17 -1.50; O 1.22 0.67 -2.36; O 0.55 -2.69 0.06; O 1.17 2.59 0.11; O 2.85 0.20 0.17; O -2.20 -1.86 0.50; In 1.08 2.00 2.10; In -1.24 -2.69 -1.20; In -0.70 1.18 -2.89; In 0.63 -1.25 2.96; O -1.86 2.68 0.75; In 2.66 1.90 -1.18", "H's_wavenumbers_cm⁻¹": [1533, 698, 655], "highest_filled_Kohn–Sham_level_with_over_8%_on_H,_where_near_or_over_the_valence_edge_eV": {"r²SCAN": -0.67, "HSE06": -1.45, "DD-PBE0": -2.06, "HISS": -2.22, "HSE06, relaxed": -1.49}, "formation_energy_eV": {"r²SCAN": 1.5, "HSE06": 1.4, "DD-PBE0": 1.12, "HISS": 0.99, "HSE06, relaxed": 1.37}, "of_which_the_images'_correction_in_r²SCAN_eV": 0.09, "to_add_for_a_free_energy_eV": {"for its H, against 0.05 bar of H₂": {"100 °C": 0.29, "250 °C": 0.41}}}, {"charge": "−1", "searched_as": "a hydroxyl beside two trapped electrons", "starting_structures": "87, of which 67 gave electrons to the conduction band, 7 trapped their charge elsewhere in the film and 3 went to another place or bonding", "hydrogen_is": "a hydroxyl", "hydrogen": [{"nearest_O_Å": 0.971, "next_O_Å": 2.04, "between_those_O_Å": 2.69, "nearest_O's_metals": "In at 2.24 Å (5 O), In at 2.33 Å (6 O), In at 2.34 Å (6 O)", "Bader_charge_e": 0.56}], "trapped_electrons": {"of_the_highest_filled_level": "In with 4 O has 21% (and gains 0.69 e), In with 5 O has 5% (and gains 0.12 e)", "closest_of_those_metals": "In–In at 3.10 Å, against 3.46 in the perfect film"}, "from_the_chosen_site_Å": 1.32, "film's_change": {"furthest_move": "O by 1.64 Å", "move_over_0.5_Å": "4 O", "bonds_broken": "3 In–O", "bonds_made": "2 In–O"}, "atoms_within_3.5_Å_xyz": "H 0.00 0.00 0.00; O -0.81 0.28 0.46; O 1.39 -1.20 0.89; O -0.11 0.92 -2.32; In 0.01 -0.70 2.42; In -2.30 -0.94 -0.66; In -1.21 2.21 -0.79; In 2.70 -0.16 -0.41; O 1.65 -1.42 -1.79; O 0.69 2.76 -0.09; In 0.74 -2.87 -0.39; O -1.46 -2.84 -0.12; In 1.10 2.39 1.91; In -0.32 -1.20 -3.03; O -2.62 0.83 -1.83", "H's_wavenumbers_cm⁻¹": [3643, 891, 738], "trapped_electrons'_Kohn–Sham_level_eV": {"r²SCAN": 0.21, "HSE06": -0.11, "DD-PBE0": -0.67, "HISS": -0.41, "HSE06, relaxed": -0.31}, "formation_energy_eV": {"r²SCAN": 1.14, "HSE06": 1.12, "DD-PBE0": 0.86, "HISS": 1.13, "HSE06, relaxed": 1.06}, "of_which_the_images'_correction_in_r²SCAN_eV": 0.05, "to_add_for_a_free_energy_eV": {"for its H, against 0.05 bar of H₂": {"100 °C": 0.44}}, "relaxed_at_+1,_in_r²SCAN_at_the_lower_cutoff": {"over_the_form_given_at_+1_eV": 0.24, "film's_furthest_atom_from_its_first_place_Å": 0.95}}], "level_(+1/−1)_from_the_conduction_edge_eV": {"r²SCAN": 1.27, "HSE06": 1.22, "DD-PBE0": 0.95, "HISS": 0.99, "HSE06, relaxed": 1.17}, "that_level_with_each_form_at_−1_eV": {"searched as H⁻ on metal": {"r²SCAN": 1.45, "HSE06": 1.36, "DD-PBE0": 1.08, "HISS": 0.99, "HSE06, relaxed": 1.32}, "searched as a hydroxyl beside two trapped electrons": {"r²SCAN": 1.27, "HSE06": 1.22, "DD-PBE0": 0.95, "HISS": 1.06, "HSE06, relaxed": 1.17}}, "stable_charge_at_the_conduction_edge,_before_any_hop": {"r²SCAN": "+1", "HSE06": "+1", "DD-PBE0": "+1", "HISS": "+1", "HSE06, relaxed": "+1"}, "those_methods_agree_on_it": true, "notes": ["Adding this defect and undoing it lowered the cell by 0.34 eV in r²SCAN, so the search began again from the lower cell, in which the chosen O may have moved, and all values are counted from that.", "In the second form at −1, in r²SCAN and HSE06, the highest filled level lies over the conduction edge or within 0.3 eV of it, so in a larger cell the band may take its electrons.", "In the second form at −1, a start whose charge was trapped further off, and so doesn't count as this defect's, lay 0.2 eV lower in the search.", "In the second form at −1, the film doesn't go back once the defect is undone, but in r²SCAN stays 0.22 eV over where it began."], "note_on_the_runs": "A run of rough relaxations has up to four, with the time of all and the steps of the longest.", "run_times": ["rough r²SCAN relaxations of a search, in our DFT code, 28 runs (180 to 181 atoms): 54 to 567 s each on 8 vCPUs (AMD EPYC).", "relaxations with a learned potential, and not DFT, 6 runs (181 atoms): 8 to 9 s each on one shared H100.", "rough r²SCAN relaxations of a search, in our DFT code, 89 runs (180 to 181 atoms): 72 to 2,217 s each on 4 vCPUs (AMD EPYC, AMD EPYC 9755, Intel Xeon).", "r²SCAN relaxation and single point, in our DFT code, 7 runs (180 to 181 atoms): 180 to 404 s each on 8 vCPUs (AMD EPYC, AMD EPYC 9755, Intel Xeon 6975P-C).", "single points in HSE06, DD-PBE0, HISS, with the search for lower states, in our DFT code, 4 runs (180 to 181 atoms): 41 to 46 s each on one H100.", "HSE06 relaxation and single point, in our DFT code, 4 runs (180 to 181 atoms): 25 to 33 s each on one H100.", "r²SCAN force constants by finite differences, in our DFT code, 3 runs (181 atoms): 283 to 713 s each on 8 vCPUs (AMD EPYC 9755, Intel Xeon 6975P-C).", "the molecule H₂ in each method, in our DFT code (2 atoms): 69 s on one H200.", "single points in r²SCAN, HSE06, DD-PBE0, HISS, with the search for lower states, in our DFT code (180 atoms): 139 s on one H100.", "single points in HSE06, with the search for lower states, in our DFT code (180 atoms): 49 s on one H100."]}